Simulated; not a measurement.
{"formula": "Cu2Au3Ge", "space_group": "P4/mmm", "property": "orbital make-up of the electronic states", "method": {"name": "r²SCAN, with Löwdin's projections of the states", "program": "our DFT code", "known_error": "In our tests on 61 crystals, our DFT code and VASP agreed within 0.05 eV on a centre and 1 point on a share nine times in ten, but another choice of orbitals often changes a share by 10 to 60% of itself, and typically moves a centre by 0.1 eV, or by 0.3 for an early metal's d and 0.7 for a metal's p."}, "notes": ["Our DFT code projects the states on free atoms' orbitals, made orthogonal by Löwdin's method, and our own script averages over energy, so counts and shares are approximate.", "A shell's centre is the mean energy of the middle 80% of its filled states, over all its element's atoms, and its marks are the means around their 10% and 90% points. Its count includes its share of the bonds, so a formally empty shell has one too.", "Energies are from the Fermi level, and states are counted down to −12 eV, or −17 for Ge 4s and Ge 4p. A shell may have gaps between its marks, so its centre is a mean and needn't be a level. Weight in a distant band can pull a mark far out, and the centre too.", "Densities of states are of both spins, and are converged to about 5%, except beside narrow peaks and in dips. Those at the Fermi level are averaged over about 0.1 eV, so beside a steep edge they take in its tail.", "These states are calculated without spin–orbit coupling, which would split Au 5d."], "caution": "Some of these results are doubtful; see the notes after them.", "values": {"filled_shells": {"Cu 3d": {"electrons_per_atom": 9.8, "centre_eV": -2.52, "lower_mark_eV": -4.6, "upper_mark_eV": -1.7}, "Au 5d": {"electrons_per_atom": 9.7, "centre_eV": -4.75, "lower_mark_eV": -6.4, "upper_mark_eV": -2.4}, "Ge 4s": {"electrons_per_atom": 1.8, "centre_eV": -7.68, "lower_mark_eV": -11.4, "upper_mark_eV": -1.6}, "Ge 4p": {"electrons_per_atom": 2.6, "centre_eV": -4.07, "lower_mark_eV": -8.9, "upper_mark_eV": -0.7}}, "states_at_the_fermi_level_per_eV_per_atom": 0.27, "mean_states_per_eV_per_atom_in_ranges_from_the_fermi_level": {"−1.5 to 0 eV": 0.37, "−0.3 to 0 eV": 0.27, "0 to 0.3 eV": 0.29, "0 to 1.5 eV": 0.28}, "shares_at_the_fermi_level_percent": {"Ge 4p": 23, "Au 5d": 16, "Cu 3d": 12, "Ge 4s": 4, "the rest": 46}, "states_at_the_fermi_level_per_eV_per_atom_of_its_element": {"Cu 3d": 0.097, "Au 5d": 0.084, "Ge 4s": 0.058, "Ge 4p": 0.37}}, "structure": {"cell": {"a": 2.899, "c": 11.257}, "sites": [["Cu", "2g", 0, 0, 0.1533], ["Au", "1c", 0.5, 0.5, 0], ["Au", "2h", 0.5, 0.5, 0.3074], ["Ge", "1b", 0, 0, 0.5]], "relaxed_in": "r²SCAN", "starting_structure": "a calculated one from the Alexandria database"}, "ground_state": {"method": "r²SCAN", "program": "our DFT code", "energy_above_hull_meV_per_atom": 105, "magnetic_order": "none"}, "notes_on_the_results": {"notes": ["Within 1.5 eV of the Fermi level the density of states, per eV and atom and averaged over about 0.1 eV, is highest (0.66) at the lower end of that range. Within 1.5 eV of the Fermi level it is lowest (0.25) at +0.60 eV.", "The rest of the states lies in shells that aren't named, such as most elements' outer s, or in no orbital, as between the atoms. At the Fermi level it is so large that the named shells are a poor description. Most metals' empty p shells aren't projected on, so their neighbours' counts and shares take in part of that weight."]}, "run_times": {"this_property": ["Our DFT code, r²SCAN single point with density of states (6 atoms, 576 k-points, 3,174-point k-mesh for the density of states): 39 s on 4 vCPUs (AMD EPYC)."]}}